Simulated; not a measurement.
{"formula": "ZrRhZnAl", "space_group": "F-43m", "property": "band gap", "method": {"name": "HSE06, without phonons or spin–orbit coupling", "program": "dft", "known_error": "In our tests HSE06 closed several narrow gaps, of up to 0.3 eV, and an optical one of 0.75 eV. A zero can also be false where the real crystal has a lower symmetry."}, "structure": {"cell": {"a": 6.328}, "sites": [["Zr", "4a", 0, 0, 0], ["Rh", "4c", 0.25, 0.25, 0.25], ["Zn", "4d", 0.75, 0.75, 0.75], ["Al", "4b", 0.5, 0.5, 0.5]], "relaxed_in": "r²SCAN", "starting_structure": "a calculated one from the Alexandria database"}, "values": {"band_gap_eV": 0.0}, "ground_state": {"method": "r²SCAN", "program": "dft", "energy_above_hull_meV_per_atom": 81, "band_gap_eV": 0.0, "magnetic_order": "none"}, "notes_on_the_results": {"notes": ["The bands touch, cross or nearly do, so any gap is under 0.05 eV.", "The band edges aren't followed once the gap has closed, so how far the bands overlap or have crossed is unknown."]}, "run_times": {"this_property": ["HSE06 single point with band energies (4 atoms, 6×6×6 k-mesh, bands at 3 k-points): 8 s on 16 vCPUs (AMD EPYC)."]}}